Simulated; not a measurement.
{"film": "amorphous In–Ga–Zn oxide (In:Ga:Zn = 1:3:2)", "defect": "an oxygen vacancy", "method": "Plane-wave PAW DFT in VASP 6.6.1, with the potentials In_d, Ga_d_GW, Zn, O and H, at 450 eV, in a periodic amorphous cell of about 72 metal atoms, made self-consistent at the one k-point (¼, ¼, ¼). Each run begins with a rough one in PBEsol, which in a charged cell gives a BRMIX warning, as it starts from neutral atoms. Every run is a single point at a structure that r²SCAN relaxed in our DFT code, in a cell that a learned potential had quenched. A defect's structure is a minimum from a search about one site. It needn't be the lowest there, nor its charge the stable one. The cell has one defect for about 100 O, and a uniform background cancels any charge. Its O are matched to the perfect film's by the least movement, which also names any vacant site, and a distance from the defect is from the nearest of that site and its H. r²SCAN and LAK are meta-GGAs, and HSE06 is a screened hybrid. A shift is a core electron's binding energy, as XPS sees it, less its element's mean in the perfect cell. An initial-state shift has no hole, and is that of the depth of r²SCAN's 1s level, for the metals too. A shift with the hole comes from the cost in total energy of taking an electron from one atom's O 1s, In 3d, Ga 2p or Zn 2p shell and out of the cell, while the valence electrons relax, without spin, and the atoms and the other core electrons are held. That cost less the 1s level's depth is set against its mean over eight O, or two atoms of that metal, drawn at random from the perfect cell, and the difference is added to the initial-state shift. A defect's cell is aligned with the perfect one on the levels of the half of the atoms that lie furthest from the defect. The atoms described are any hydroxyl's O, the nearest metal to any H on metal and, where electrons are trapped, the nearby metal or pair of metals whose spheres gain most s electrons in r²SCAN. Beside an H, those must also match the metals that hold the electrons in our DFT code. If that leaves no O or no metal, the most changed one is added, which is that within 4 Å whose 1s level the defect moves most, up or down. In, Ga and Zn count as bonded to O within 2.65, 2.35 and 2.5 Å, and to H within 2.45, 2.2 and 2.25, and H to O within 1.3.", "film's_making": "The film is modelled by 8 cubic, periodic and stoichiometric cells of 168 atoms, with no surface and no hydrogen of their own. A learned potential cooled each from a melt, at 10 K/ps from 1,900 to 700 K, at no pressure. r²SCAN relaxed the cells to zero pressure, though a cube keeps a shear stress of about 1 GPa, and aged them: it put a vacancy (neutral, and +2) or a proton at each O, or a hydride beside each metal atom, relaxed, undid that and relaxed again, and kept any form that was over 0.04 eV lower with no O–O or metal–metal bond. A wider search can still find lower ones. A sputtered or ALD film isn't made so, and its structure may differ.", "known_errors": "An initial-state shift can have the wrong sign beside a defect: in our first 450 or so defects, r²SCAN's hole added 0.4 to 1.0 eV at a hydroxyl, and took 0.3 to 1.0 eV from a metal with trapped electrons, 0.2 ± 0.1 from a hydride's metal and 0.1 ± 0.2 from an O beside a vacancy. Beside a charged defect that was alone, with no free carriers, the shifts would be roughly 0.2 eV higher for each positive charge and lower for each negative one, which can be 100% of them, and that isn't added. The few drawn atoms leave the zero of the shifts with a hole unsure by about 0.04 eV, or 8% of a shift of 0.5 eV. In five defects' cells, a cutoff of 600 eV or four k-points moved r²SCAN's shifts by at most 0.01 eV, or 2% of their mean size. Between gases, such shifts were within about 5% of those of PySCF with all electrons, though each metal had only two or three gases. No larger cell was tried, and no second code has repeated a film.", "lab_check": "Against hydroxyls' measured O 1s shifts in eight crystalline hydroxides and oxyhydroxides, r²SCAN's were 14% (0.16 eV) off on average, mostly too small, which passes our bar of 25%. LAK's and HSE06's were 12% off. In amorphous InGaZnO₄, ZnGa₂O₄ and ZnAl₂O₄, seven separations of O 1s from a metal's line, less the same in that metal's own oxide, were 92% (0.23 eV) off in r²SCAN, which misses that bar, though the sources themselves scatter by 0.1 to 0.3 eV. The shifts of metal–metal bonds in GaSe and InSe had the right sign and were 33% too small, but are too few for a test. No shift at a vacancy or a hydride was checked.", "series": "XPS shifts: oxygen vacancies in amorphous In–Ga–Zn oxide (In:Ga:Zn = 1:3:2)", "cell": {"name": "cell 7, site 116", "atoms_with_no_defect": "In12 Ga36 Zn24 O96", "side_Å": 12.93, "film's_density_g/cm³": 5.48}, "charge": "0", "metals_about_the_vacant_site_in_the_perfect_film": "In2Zn2", "atoms_within_4_Å_of_the_defect_or_described_below,_by_their_numbers_in_this_cell,_xyz_in_Å": "the vacant site: 0.00 0.00 0.00; Zn 63: 0.58 -1.28 0.00; In 4: -1.52 0.17 -0.94; Zn 55: 0.95 1.92 -0.79; O 114: 1.26 -1.07 1.85; O 101: 1.80 1.89 1.01; O 85: -0.67 2.10 -1.74; O 107: -0.80 1.80 2.29; O 89: -0.34 -3.03 0.47; O 83: 2.70 -1.44 -0.51; In 2: -0.18 -0.02 3.13; O 153: 1.92 0.67 -2.39; O 98: -2.93 1.27 0.27; Zn 57: 3.14 0.16 0.74; O 74: -2.68 -1.80 -0.91; Ga 17: 0.63 2.98 2.00; Ga 18: -1.54 -3.25 -0.92; O 134: -1.54 -1.52 3.13; Ga 41: -2.64 2.04 1.92", "atoms": [{"line": "O 1s of atom 101", "is": "the most changed O within 4 Å", "neighbours_(and_how_many_O_each_metal_has)": "Ga at 1.88 Å (4 O), Zn at 1.99 Å (4 O), Zn at 2.08 Å (5 O), Zn at 2.20 Å (4 O)", "from_the_defect_Å": 2.79, "in_the_perfect_film": "Ga at 1.87 Å (4 O), Zn at 2.02 Å (5 O), Zn at 2.04 Å (4 O)", "moved_from_there_Å": 0.3, "initial-state_shift_in_r²SCAN_eV": 0.43, "of_which_the_change_from_the_perfect_film_eV": 0.47, "shift_with_the_hole_eV": {"r²SCAN": 0.13, "LAK": 0.11, "HSE06": 0.14}}, {"line": "In 3d of atom 4", "is": "a metal with a share of the trapped electrons", "neighbours": "O at 2.16, 2.25, 2.27 and 2.28 Å; nearest metal Zn at 2.72 Å", "from_the_defect_Å": 1.8, "in_the_perfect_film": "O at 2.08, 2.13, 2.13, 2.14 and 2.16 Å; nearest metal Ga at 2.97 Å", "moved_from_there_Å": 0.33, "s_electrons_gained_in_r²SCAN": 0.14, "initial-state_shift_in_r²SCAN_eV": 0.28, "of_which_the_change_from_the_perfect_film_eV": 0.13, "shift_with_the_hole_eV": {"r²SCAN": -0.27, "LAK": -0.24, "HSE06": -0.32}}, {"line": "Zn 2p of atom 63", "is": "a metal with a share of the trapped electrons", "neighbours": "O at 1.99, 2.03 and 2.18 Å; nearest metal In at 2.72 Å", "from_the_defect_Å": 1.41, "in_the_perfect_film": "O at 1.94, 1.96, 1.97 and 2.06 Å; nearest metal Zn at 2.96 Å", "moved_from_there_Å": 0.58, "s_electrons_gained_in_r²SCAN": 0.05, "initial-state_shift_in_r²SCAN_eV": 0.87, "of_which_the_change_from_the_perfect_film_eV": 0.53, "shift_with_the_hole_eV": {"r²SCAN": 0.23, "LAK": 0.22, "HSE06": 0.21}}], "other_atoms_within_4_Å": {"columns": "the atom (and its neighbours), its distance from the defect in Å, its initial-state shift in r²SCAN, and the change in that from the perfect film, in eV", "rows": ["Zn 55 (4 O) 2.28 0.73 0.43", "O 114 (InGaZn, was InGaZn2) 2.48 0.07 0.00", "O 85 (InGaZn) 2.81 -0.09 -0.10", "O 107 (InGa2) 3.02 0.73 0.41", "O 89 (Ga2Zn) 3.08 -0.25 -0.18", "O 83 (GaZn3) 3.10 0.50 -0.07", "In 2 (5 O) 3.13 0.70 0.34", "O 153 (InZn3, was InZn2) 3.14 0.47 0.39", "O 98 (InGa2) 3.20 -0.02 -0.11", "Zn 57 (4 O) 3.23 0.32 -0.11", "O 74 (InGa2) 3.35 -0.28 -0.39", "Ga 17 (4 O) 3.65 0.20 0.31", "Ga 18 (4 O) 3.71 -0.37 -0.16", "O 134 (In2Zn) 3.80 -0.07 0.27", "Ga 41 (4 O) 3.85 0.20 0.10"]}, "initial-state_shifts_in_r²SCAN_of_the_cell's_95_O": {"mean_change_from_the_perfect_film_of_the_10_within_4_Å_eV": 0.07, "greatest_eV": {"here": 1.03, "at_the_same_sites_in_the_perfect_film": 0.91}, "number_over_+0.8_eV": {"here": 2, "at_the_same_sites_in_the_perfect_film": 1}}, "mean_seconds_for_one_hole_on_16_vCPUs,_with_the_last_two_starting_from_r²SCAN's_orbitals": {"the start in PBEsol": 273, "r²SCAN": 456, "LAK": 523, "HSE06": 2956}, "run_times": ["r²SCAN ground state, with core levels and field gradients, in VASP, 2 runs (167 to 168 atoms): 745 to 778 s each on 16 vCPUs (AMD EPYC, Intel Xeon).", "single points with a core hole in r²SCAN, then LAK, then HSE06, in VASP, 3 runs (167 atoms): 3,626 to 4,739 s each on 16 vCPUs (AMD EPYC, Intel Xeon).", "LAK ground state, with core levels and field gradients, in VASP (167 atoms): 844 s on 16 vCPUs (Intel Xeon).", "HSE06 ground state, with core levels and field gradients, in VASP (167 atoms): 3,748 s on 16 vCPUs (Intel Xeon)."]}